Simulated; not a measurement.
{"film": "amorphous In–Ga–Zn oxide (In:Ga:Zn = 5:1:6)", "defect": "one added H", "method": "Plane-wave PAW DFT in VASP 6.6.1, with the potentials In_d, Ga_d_GW, Zn, O and H, at 450 eV, in a periodic amorphous cell of about 72 metal atoms, made self-consistent at the one k-point (¼, ¼, ¼). Each run begins with a rough one in PBEsol, which in a charged cell gives a BRMIX warning, as it starts from neutral atoms. Every run is a single point at a structure that r²SCAN relaxed in our DFT code, in a cell that a learned potential had quenched. A defect's structure is a minimum from a search about one site. It needn't be the lowest there, nor its charge the stable one. The cell has one defect for about 100 O, and a uniform background cancels any charge. Its O are matched to the perfect film's by the least movement, which also names any vacant site, and a distance from the defect is from the nearest of that site and its H. r²SCAN and LAK are meta-GGAs, and HSE06 is a screened hybrid. A shift is a core electron's binding energy, as XPS sees it, less its element's mean in the perfect cell. An initial-state shift has no hole, and is that of the depth of r²SCAN's 1s level, for the metals too. A shift with the hole comes from the cost in total energy of taking an electron from one atom's O 1s, In 3d, Ga 2p or Zn 2p shell and out of the cell, while the valence electrons relax, without spin, and the atoms and the other core electrons are held. That cost less the 1s level's depth is set against its mean over eight O, or two atoms of that metal, drawn at random from the perfect cell, and the difference is added to the initial-state shift. A defect's cell is aligned with the perfect one on the levels of the half of the atoms that lie furthest from the defect. The atoms described are any hydroxyl's O, the nearest metal to any H on metal and, where electrons are trapped, the nearby metal or pair of metals whose spheres gain most s electrons in r²SCAN. Beside an H, those must also match the metals that hold the electrons in our DFT code. If that leaves no O or no metal, the most changed one is added, which is that within 4 Å whose 1s level the defect moves most, up or down. In, Ga and Zn count as bonded to O within 2.65, 2.35 and 2.5 Å, and to H within 2.45, 2.2 and 2.25, and H to O within 1.3.", "film's_making": "The film is modelled by 7 cubic, periodic and stoichiometric cells of 162 atoms, with no surface and no hydrogen of their own. A learned potential cooled each from a melt, at 10 K/ps from 1,900 to 700 K, at no pressure. 1 more of this film's cells was dropped for beginning to crystallise. r²SCAN relaxed the cells to zero pressure, though a cube keeps a shear stress of about 1 GPa, and aged them: it put a vacancy (neutral, and +2) or a proton at each O, or a hydride beside each metal atom, relaxed, undid that and relaxed again, and kept any form that was over 0.04 eV lower with no O–O or metal–metal bond. A wider search can still find lower ones. A sputtered or ALD film isn't made so, and its structure may differ.", "known_errors": "An initial-state shift can have the wrong sign beside a defect: in our first 450 or so defects, r²SCAN's hole added 0.4 to 1.0 eV at a hydroxyl, and took 0.3 to 1.0 eV from a metal with trapped electrons, 0.2 ± 0.1 from a hydride's metal and 0.1 ± 0.2 from an O beside a vacancy. Beside a charged defect that was alone, with no free carriers, the shifts would be roughly 0.2 eV higher for each positive charge and lower for each negative one, which can be 100% of them, and that isn't added. The few drawn atoms leave the zero of the shifts with a hole unsure by about 0.04 eV, or 8% of a shift of 0.5 eV. In five defects' cells, a cutoff of 600 eV or four k-points moved r²SCAN's shifts by at most 0.01 eV, or 2% of their mean size. Between gases, such shifts were within about 5% of those of PySCF with all electrons, though each metal had only two or three gases. No larger cell was tried, and no second code has repeated a film.", "lab_check": "Against hydroxyls' measured O 1s shifts in eight crystalline hydroxides and oxyhydroxides, r²SCAN's were 14% (0.16 eV) off on average, mostly too small, which passes our bar of 25%. LAK's and HSE06's were 12% off. In amorphous InGaZnO₄, ZnGa₂O₄ and ZnAl₂O₄, seven separations of O 1s from a metal's line, less the same in that metal's own oxide, were 92% (0.23 eV) off in r²SCAN, which misses that bar, though the sources themselves scatter by 0.1 to 0.3 eV. The shifts of metal–metal bonds in GaSe and InSe had the right sign and were 33% too small, but are too few for a test. No shift at a vacancy or a hydride was checked.", "series": "XPS shifts: added H atoms in amorphous In–Ga–Zn oxide (In:Ga:Zn = 5:1:6)", "cell": {"name": "cell 4, site 151", "atoms_with_no_defect": "In30 Ga6 Zn36 O90", "side_Å": 12.75, "film's_density_g/cm³": 6.14}, "charge": "−1", "hydrogen_is": "a hydroxyl", "atoms_within_4_Å_of_the_defect_or_described_below,_by_their_numbers_in_this_cell,_xyz_in_Å": "H 162: 0.00 0.00 0.00; O 131: -0.75 0.62 -0.03; O 158: 1.53 -0.99 -0.90; Zn 57: -1.56 0.06 -1.80; Ga 30: -0.02 2.38 -0.85; O 127: 1.56 2.07 0.07; Zn 41: 1.51 1.08 1.83; In 18: -1.30 -1.97 1.46; O 84: -0.43 1.65 -2.49; In 12: 2.66 0.76 -1.22; O 97: 2.24 -0.80 2.03; O 122: -0.04 1.50 2.83; In 29: -1.64 2.16 1.74; Zn 67: 0.78 -1.97 -2.42; In 26: 2.08 -2.39 0.66; O 138: 0.13 -3.34 0.42; O 142: -0.86 -1.16 -3.06; Zn 48: -3.37 -0.29 0.54; O 151: -1.49 3.17 -0.05; O 143: -3.43 0.16 -1.45; O 123: -0.26 -1.68 3.43; Zn 65: 0.37 0.37 -3.89", "about_this_form": ["A wider search in r²SCAN has since found a lower form at this site and charge.", "In r²SCAN this form's highest filled level lies over the conduction edge or within 0.3 eV of it, so in a larger cell the band may take its electrons.", "Its H is bonded as at charge +1, and metals nearby trap the two further electrons. Except in Ga-rich films with no In, such forms nearly always lie over their site's form at +1 in HSE06, even with the Fermi level at the conduction edge."], "atoms": [{"line": "O 1s of atom 131", "is": "a hydroxyl's O", "neighbours_(and_how_many_O_each_metal_has)": "Zn at 2.03 Å (4 O), Ga at 2.08 Å (5 O), In at 2.51 Å (5 O); H at 0.978 Å", "from_the_defect_Å": 0.98, "in_the_perfect_film": "Zn at 2.00 Å (4 O), In at 2.04 Å (4 O), Zn at 2.05 Å (4 O)", "moved_from_there_Å": 1.3, "initial-state_shift_in_r²SCAN_eV": 0.59, "of_which_the_change_from_the_perfect_film_eV": 0.31, "shift_with_the_hole_eV": {"r²SCAN": 1.23, "LAK": 1.36, "HSE06": 1.22}}, {"line": "In 3d of atom 18", "is": "a metal with a share of the trapped electrons", "neighbours": "O at 2.16, 2.23 and 2.25 Å; nearest metal Zn at 2.83 Å", "from_the_defect_Å": 2.78, "in_the_perfect_film": "O at 2.04, 2.09, 2.11 and 2.12 Å; nearest metal Zn at 3.28 Å", "moved_from_there_Å": 0.32, "s_electrons_gained_in_r²SCAN": 0.22, "initial-state_shift_in_r²SCAN_eV": 0.21, "of_which_the_change_from_the_perfect_film_eV": -0.38, "shift_with_the_hole_eV": {"r²SCAN": -0.43, "LAK": -0.43, "HSE06": -0.48}}], "other_atoms_within_4_Å": {"columns": "the atom (and its neighbours), its distance from the defect in Å, its initial-state shift in r²SCAN, and the change in that from the perfect film, in eV", "rows": ["O 158 (In2Zn) 2.03 0.06 0.22", "Zn 57 (4 O) 2.39 0.10 0.10", "Ga 30 (5 O, was 4 O) 2.53 -0.05 -0.25", "O 127 (InGaZn) 2.60 0.35 -0.09", "Zn 41 (4 O) 2.60 -0.01 0.13", "O 84 (GaZn3) 3.02 0.02 -0.26", "In 12 (5 O) 3.02 0.13 0.16", "O 97 (InZn3) 3.13 0.23 -0.06", "O 122 (InZn2) 3.20 -0.23 -0.10", "In 29 (5 O, was 4 O) 3.22 -0.12 -0.10", "Zn 67 (4 O) 3.22 0.01 0.15", "In 26 (5 O) 3.23 0.04 0.08", "O 138 (In2Zn2) 3.37 0.20 -0.27", "O 142 (Zn4) 3.38 -0.16 0.00", "Zn 48 (3 O, was 4 O) 3.43 0.71 0.51", "O 151 (In2Ga) 3.51 -0.12 -0.39", "O 143 (InZn3) 3.73 0.34 0.28", "O 123 (In2Zn2) 3.83 -0.25 -0.29", "Zn 65 (5 O) 3.93 0.07 0.06"]}, "initial-state_shifts_in_r²SCAN_of_the_cell's_89_O_other_than_a_hydroxyl's": {"mean_change_from_the_perfect_film_of_the_10_within_4_Å_eV": -0.1, "greatest_eV": {"here": 0.74, "at_the_same_sites_in_the_perfect_film": 1.01}, "number_over_+0.8_eV": {"here": 0, "at_the_same_sites_in_the_perfect_film": 1}}, "rough_addition_to_the_shifts_beside_the_defect_if_it_were_alone,_with_no_background_or_free_carriers,_as_a_point_charge_in_the_film's_calculated_static_permittivity_eV": -0.2, "mean_seconds_for_one_hole_on_16_vCPUs,_with_the_last_two_starting_from_r²SCAN's_orbitals": {"the start in PBEsol": 268, "r²SCAN": 504, "LAK": 670, "HSE06": 2588}, "run_times": ["r²SCAN ground state, with core levels and field gradients, in VASP, 2 runs (162 to 163 atoms): 542 to 558 s each on 16 vCPUs (AMD EPYC, Intel Xeon).", "single points with a core hole in r²SCAN, then LAK, then HSE06, in VASP, 2 runs (163 atoms): 3,226 to 4,837 s each on 16 vCPUs (AMD EPYC, Intel Xeon).", "LAK ground state, with core levels and field gradients, in VASP (163 atoms): 497 s on 16 vCPUs (Intel Xeon).", "HSE06 ground state, with core levels and field gradients, in VASP (163 atoms): 2,678 s on 16 vCPUs (Intel Xeon)."]}